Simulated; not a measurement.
{"formula": "CsMn(CN)3", "space_group": "Fm-3m", "property": "lattice thermal conductivity", "of": {"temperature_K": 300}, "method": {"name": "the phonons' Boltzmann equation with three-phonon, four-phonon and isotope scattering but none by electrons or spins, and wave-like tunnelling between branches, on forces from r²SCAN", "program": "The DFT code, and phono3py 4.13, with our own scripts for the force constants, the four-phonon rates and the isotopes' scattering", "known_error": "In our test on six metals, against the lattice's part in published calculations that have the electrons' scattering, three came within 15% and three were about 2 to 4 times too high, and four carbides and nitrides that we checked for their high values were 4 to 9 times too high. Our first tests had four-phonon rates from the quartic constants alone. With this record's method, on r²SCAN's or r²SCAN+rVV10's forces from the DFT code, 68 crystals' conductivities near 300 K lay a median of 12% above their measured values, and missed them by a factor of 1.3 on average. Most of those have no molecular ion. With these four-phonon rates, θ-TaN's comes out at half its measured value."}, "notes": ["The conductivity is a mean over directions, for the perfect lattice as it is at 0 K, whether or not that survives to this temperature.", "The force constants were fitted to the forces in 40 randomly displaced supercells, without the long-range forces of Born charges, which need a gap.", "The forces are those of the ferromagnetic state that was calculated, at 0 K. Heat that the spins carry is left out, and so is their scattering of phonons. That scattering would lower the lattice's part, above all where the spins are disordered.", "In r²SCAN the crystal has no gap, or one of under 0.1 eV. Heat that electrons carry, which is most of a good metal's, is left out, and so is their scattering of phonons. In our test, InAs, InSb and black phosphorus, whose calculated gaps are under 0.1 eV, came within 13% of their measured conductivities. Cu, TiC and θ-TaN came within 15% of the lattice's part in published calculations that have that scattering, but W was 4 times as high. Al was about 2 to 3.5 times as high as published even without it. TiN, HfN, TaC and NbC, which were checked for their high values, were 4 to 9 times as high as published lattice parts.", "The strongest bonds set the cubic forces' share, which says little of a loosely held atom.", "The carriers' medians are weighted by the heat that each mode carries, and that of the free path needn't be the product of the other two. These medians follow whichever modes still carry the heat, so more scattering can raise them.", "Branches are counted from the lowest at each wavevector.", "The phonons' mesh has 343 wavevectors, and a listed mode's share of the heat is that of all its equivalent wavevectors together. The modes nearest Γ also stand for the longer waves that the mesh misses, so their shares, and those of the lowest frequencies, depend on the mesh. The four-phonon rates are sampled at random, so the lifetime and share of a mode that is scattered mostly that way can be far off.", "Tunnelling between branches is in the conductivity, and is left out of the shares of the heat and of the medians.", "The heat capacity and the diffusivity too are the vibrations' alone.", "The supercells' electrons are smeared by 0.2 eV, which weakens any anomaly that comes from the Fermi surface.", "Wavevectors q are in the reciprocal axes of the conventional cell.", "The remaining notes are on the crystal's structure and ground state.", "Without a U, r²SCAN can turn an insulating salt or complex with moments into a metal.", "r²SCAN can give a metal moments that are too large, or that the real one lacks, and can choose the wrong order."], "caution": "Some of these results are doubtful; see the notes after them.", "structure": {"cell": {"a": 10.053}, "sites": [["Cs", "8c", 0.25, 0.25, 0.25], ["Mn", "4a", 0, 0, 0], ["Mn", "4b", 0.5, 0.5, 0.5], ["C", "24e", 0.1902, 0, 0], ["N", "24e", 0.3071, 0, 0]], "relaxed_in": "r²SCAN", "starting_structure": "a measured one from the Crystallography Open Database"}, "values": {"conductivity_W_per_m_K": 4.9, "isotopically_pure_conductivity_W_per_m_K": 4.9, "conductivity_in_100_nm_grains_W_per_m_K": 4.4, "frequency_below_which_heat_is_carried_in_100_nm_grains_cm-1": {"50%": 130, "90%": 337}, "percent_of_heat_by_the_lowest_three_branches_in_100_nm_grains": 10, "lattice_thermal_diffusivity_mm2_per_s": 2.7, "isochoric_heat_capacity_MJ_per_m3_K": 1.81, "heat_carriers": {"median_free_path_nm": 8.5, "median_speed_km_per_s": 4.1, "median_lifetime_ps": 1.9, "percent_of_heat_capacity_that_carries_half_the_heat": 5.4}, "frequency_below_which_heat_is_carried_cm-1": {"50%": 124, "90%": 318}, "percent_of_heat_by_frequency_cm-1": {"0 to 100": 27, "100 to 150": 35, "150 to 200": 10, "200 to 250": 11, "250 to 300": 5, "300 to 350": 4, "350 to 400": 4, "over 400": 4}, "percent_of_heat_by_branch": {"1": 7, "2": 5, "3": 2, "4": 0, "5": 0, "6": 0, "7 to 48": 86}, "modes_that_carry_the_most_heat": [{"branch": 9, "at": "q = (6/7, 2/7, 0)", "equivalent_wavevectors": 24, "frequency_cm-1": 115, "speed_km_per_s": 7.6, "lifetime_ps": 2.3, "percent_of_heat": 3.8}, {"branch": 8, "at": "q = (4/7, 2/7, 0)", "equivalent_wavevectors": 24, "frequency_cm-1": 110, "speed_km_per_s": 7.1, "lifetime_ps": 2.3, "percent_of_heat": 3.3}, {"branch": 8, "at": "q = (5/7, 3/7, 1/7)", "equivalent_wavevectors": 48, "frequency_cm-1": 120, "speed_km_per_s": 5.7, "lifetime_ps": 1.8, "percent_of_heat": 3.2}, {"branch": 10, "at": "q = (5/7, 1/7, 1/7)", "equivalent_wavevectors": 24, "frequency_cm-1": 130, "speed_km_per_s": 6.3, "lifetime_ps": 2.5, "percent_of_heat": 2.9}, {"branch": 12, "at": "q = (3/7, 1/7, 1/7)", "equivalent_wavevectors": 24, "frequency_cm-1": 141, "speed_km_per_s": 6.7, "lifetime_ps": 2.0, "percent_of_heat": 2.5}, {"branch": 7, "at": "q = (5/7, 3/7, 1/7)", "equivalent_wavevectors": 48, "frequency_cm-1": 84, "speed_km_per_s": 5.8, "lifetime_ps": 1.2, "percent_of_heat": 2.4}, {"branch": 9, "at": "q = (6/7, 2/7, 2/7)", "equivalent_wavevectors": 24, "frequency_cm-1": 124, "speed_km_per_s": 6.1, "lifetime_ps": 2.2, "percent_of_heat": 2.4}, {"branch": 11, "at": "q = (6/7, 4/7, 0)", "equivalent_wavevectors": 24, "frequency_cm-1": 152, "speed_km_per_s": 6.4, "lifetime_ps": 1.9, "percent_of_heat": 2.2}], "heat_capacity_weighted_anharmonic_linewidth_percent_of_frequency": 1.6, "cubic_forces_at_classical_thermal_displacements_percent_of_harmonic": 15, "four_phonon_percent_of_heat_carrying_phonons_scattering": 22, "tunnelling_percent_of_conductivity": 9}, "ground_state": {"method": "r²SCAN", "program": "dft", "energy_above_hull_meV_per_atom": 95, "magnetic_order": "ferromagnetic"}, "notes_on_the_results": {"notes": ["The isotopes' scattering is by Tamura's formula, with each atom's density of modes from our own sum over 20,833 wavevectors, in place of phono3py's widths.", "The four-phonon rates are our own sum of the golden rule. Beside the quartic constants, their amplitude has the cubic ones in second order, which cancel much of the quartic term where stiff bonds swing.", "Resonances, which the three-phonon rates already count, are subtracted from the four-phonon ones, and a rate that then falls below zero is set to zero.", "The conductivity may not be converged, since in the relaxation-time approximation it changes by 15% between a coarser mesh of phonons and this one.", "The conductivity would be 30% higher without four-phonon scattering, and 2% lower in the relaxation-time approximation.", "Our own correction for the longest sound waves, which phono3py's mesh samples poorly, gives 3% of the conductivity.", "The grains' walls are taken to scatter every phonon. The conductivity in grains includes 0.44 W/(m K) of tunnelling, which was calculated again with the walls' scattering added to the modes' widths.", "Tunnelling isn't calculated again for the mean values without four-phonon scattering and with one isotope of each element, but is held at 0.44 W/(m K).", "By the fitted force constants, the lowest optical mode at Γ is 50 cm⁻¹, with 100% of its kinetic energy on Cs; and the lowest mode of the waves that double the cell, at X, is 43 cm⁻¹, moving the atoms mostly across the wavevector, with 99% of its kinetic energy on Cs. A mode can be low because its atoms are heavy, so these shares needn't show which atom is held most loosely.", "The fitted force constants give no imaginary phonon.", "Its harmonic spectrum, by frozen waves, isn't settled, since shifts of the atoms by about 0.003 Å changed the energy or the moments by more than harmonic forces allow. So its stability isn't known, and the same may have spoilt the numbers here.", "The remaining notes are on the crystal's structure and ground state.", "Its volume ends 15% smaller than in the measured structure from which it began, which is beyond the usual error.", "An atom of Mn has a shortest bond of 1.94 Å, against 2.19 in the starting structure. So it may have ended in a lower spin state than the real crystal's, and then the structure, moments and gap aren't the real one's."]}, "run_times": {"this_property": ["Drawing of randomly displaced supercells: 1 s on 4 vCPUs (AMD EPYC).", "r²SCAN single point, 44 runs (spin-polarised): from 64 s (48 atoms, 32 k-points) to 14 min (80 atoms, 50 k-points) on 16 vCPUs, summing to 2.4 h.", "phono3py and our own script, phonon Boltzmann transport with three-phonon scattering and randomly sampled four-phonon processes, after a fit of force constants to given forces (16 atoms, 343 three-phonon q-points): 20 min on 16 vCPUs (AMD EPYC).", "Together these used 43 vCPU-hours."]}}